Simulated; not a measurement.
{"formula": "Ag3AsSe4", "space_group": "Pmn2_1", "property": "point defect", "of": {"defect": "N on Se's site", "site": ["Se", "2a", 0, 0.0755, 0.5756]}, "method": {"name": "r²SCAN+rVV10 supercell at one k-point, searched from several starting structures in PBEsol, corrected for its size, and set against HSE06's band edges", "program": "VASP 6.6.1, with our DFT code for the band edges and the permittivity, and pydefect 0.10.1 for the correction", "known_error": "Twenty-four acceptors' levels were 0.26 eV from measured ones on average, and mostly too deep; formation energies were 0.5 eV off for Schottky and Frenkel pairs, nearly all in halides, and a like calculation of neutral oxygen vacancies was 0.8 eV off."}, "notes": ["Only the nearest neighbours are listed, so longer bonds may be left out.", "The remaining notes are on the crystal's structure and ground state.", "r²SCAN+rVV10 puts Cu's and Ag's filled d levels too high, so such a compound's gap is typically 0.6 to 1.1 eV too narrow, and can close."], "caution": "Some of these results are doubtful; see the notes after them.", "values": {"stable_charges": null, "transition_levels": null, "formation_energy_with_fermi_level_at_valence_band_top_eV": null, "formation_energy_with_fermi_level_in_mid_gap_eV": null}, "structure": {"cell": {"a": 7.97, "b": 7.409, "c": 6.664}, "sites": [["Ag", "2a", 0, 0.1627, 0], ["Ag", "4b", 0.2001, 0.2792, 0.3701], ["As", "2a", 0, 0.7996, 0.3993], ["Se", "2a", 0, 0.0755, 0.5756], ["Se", "2a", 0, 0.8132, 0.0466], ["Se", "4b", 0.2354, 0.6292, 0.4978]], "relaxed_in": "r²SCAN+rVV10", "starting_structure": "a guess, made by putting other elements into another crystal's structure, and relaxing or resizing it with learned potentials"}, "ground_state": {"method": "r²SCAN+rVV10", "program": "our DFT code", "energy_above_hull_meV_per_atom": 39, "magnetic_order": "none"}, "notes_on_the_results": {"notes": ["Charges from +1 to −1 were calculated, in a supercell of 48 atoms whose images lie 10.0 Å apart. There, at one mean-value k-point, away from Γ, VASP relaxed ten defect structures with PBEsol, and then, with r²SCAN+rVV10, the best at each charge that the defect held. A relaxation stops, often at its first step in the second functional, once it is predicted to gain under 4 meV more in the first or 8 meV in the second, and that gain is counted. One that runs out of steps may have up to 50 meV left. The size correction (after Kumagai and Oba) uses a static permittivity of 11.7 to 12.9 by axis, from our DFT code's perturbation theory with r²SCAN. That functional gives this crystal a direct gap of only 0.43 eV, so the permittivity is a rough one, from a coarse k-mesh that avoids the points of high symmetry. Of three sites it is on the one that is lowest at a charge of −1, by 0.03 and 0.21 eV in PBEsol. Its other charges were started only there, and on another site its levels may differ.", "The band edges are HSE06's, by our DFT code, 0.9 eV apart. Aligned by the mean electrostatic potential, HSE06's valence-band top lies 0.37 eV below r²SCAN+rVV10's, and its conduction-band bottom 0.25 eV above r²SCAN+rVV10's, whose gap is 0.31 eV with the supercell's settings. Unless it is said below, a deep level stays put while those edges move, so its depth changes by that edge's shift.", "The defect's levels aren't settled, since at a charge of +1 the whole cell rearranged. Started from the same rearrangement, the perfect supercell gains nothing that matters in PBEsol, so the rearrangement is the defect's own, and reaches too far for this cell.", "The study goes on without counting those runs of the defect, so none of the numbers below is settled. That leaves no calculated state at a charge of +1, though one there may be stable. It may lie far lower, so any formation energy below may be far too high, and any charge beyond those that were calculated is a guess. As the Fermi level rises through the gap, the defect's charge goes from 0 to −1. (0/−1) is shallow: no deeper state of its hole was found, and a hydrogen-like model with a calculated band mass of 1 free-electron masses binds it by roughly 0.089 eV.", "At a charge of −1, it has 1 As at 1.74 Å and 3 Ag at 2.21 to 2.26 Å, where Se had 1 As at 2.36 Å and 3 Ag at 2.59 to 2.90 Å, and lies 0.4 Å off the site, and one Ag atom has moved 1.1 Å towards the defect's site.", "Formation energy, not settled: 3.20 eV with the Fermi level in mid-gap (3.57 eV at the valence-band top and 2.73 eV at the conduction-band bottom), under the conditions of growth that favour the defect most, with chemical potentials, counted from the elements at 0 K, of −1.03 eV for N and −0.05 eV for Se, in equilibrium with N₂ gas at 1000 K and 1 bar, solid AgSe₂ (structure by analogy), solid Ag₃AsSe₃ and solid AgAsSe₂ (structure by analogy). These energies put the crystal 39 meV per atom above its competing phases of other formulas, so it is taken as level with them, which narrows the chemical potentials' range or fixes them.", "At a charge of +1 at least one starting structure didn't settle, or rearranged the whole cell, and is left out.", "These further numbers aren't settled. A state at a charge of +1 isn't counted, since the whole cell rearranged. If it is counted, then by r²SCAN+rVV10's own states, at +1 and −1, the uncounted state at a charge of +1 misses being stable by 0.35 eV. A carrier in a wide orbital is counted from its band edge there, and moves with it from r²SCAN to HSE06. The energy of so spread a hole depends on the cell. At its one k-point, the perfect crystal's highest filled level lies 0.31 eV below the valence-band top.", "The remaining notes are on the crystal's structure and ground state.", "An estimate puts this formula's other structure higher. It rests on a stored DFT result in our DFT code's r²SCAN, shifted by a fit to the scale of our DFT code's r²SCAN+rVV10. Only the shift depends on a structure that a learned potential relaxed."]}, "run_times": {"this_property": ["Our DFT code, r²SCAN single point, 2 runs (16 atoms): 28 s (36 k-points) and 65 s (120 k-points) on 4 vCPUs (AMD EPYC).", "Our DFT code, r²SCAN single point with band energies (16 atoms, 72 k-points, bands at 94 k-points): 37 s on 16 vCPUs (AMD EPYC).", "Our DFT code, r²SCAN single point with band energies (16 atoms, 72 k-points, bands at 11 k-points): 51 s on 4 vCPUs (AMD EPYC).", "Our DFT code, HSE06 single point with band energies (16 atoms, 54 k-points, bands at 2 k-points): 5.8 min on 16 vCPUs (AMD EPYC).", "Our DFT code, HSE06 single point (16 atoms, 54 k-points): 5.5 min on 16 vCPUs (AMD EPYC).", "Our DFT code, r²SCAN single point with band energies (16 atoms, 54 k-points, bands at 4 k-points): 28 s on 4 vCPUs (AMD EPYC).", "Our DFT code, r²SCAN DFPT permittivity and Born charges with their ground state (16 atoms, 36 k-points): 11 min on 16 vCPUs (AMD EPYC).", "Our DFT code, r²SCAN DFPT Γ-point phonons with their ground state (16 atoms, 36 k-points): 92 min on 16 vCPUs (AMD EPYC).", "pydefect, finite-size charge corrections, 10 runs: 2 to 3 s each on 4 vCPUs (AMD EPYC), summing to 23 s.", "Its runs, timed or not, include those on the perfect crystal, and any on an element, but not those behind its hull of competing phases."]}}